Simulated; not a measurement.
{"formula": "SrGeOS2", "space_group": "P2_12_12_1", "property": "lattice thermal conductivity", "of": {"temperature_K": 600}, "method": {"name": "the phonons' Boltzmann equation with three-phonon, four-phonon and isotope scattering, and wave-like tunnelling between branches, on forces from r²SCAN", "program": "The DFT code, phono3py 4.13 and FourPhonon 1.3, with our own scripts for the force constants", "known_error": "In our test of r²SCAN near 300 K on 7 crystals with such strongly damped phonons, it was typically a factor of 1.4 from the measured value, and mostly too low."}, "notes": ["The crystal is taken as perfectly ordered, and any mixing of its elements on one kind of site, as in a solid solution, would usually lower the conductivity, and greatly if their masses differ widely.", "The conductivity is a mean over directions, for the perfect lattice as it is at 0 K, whether or not that survives to this temperature.", "The force constants were fitted to the forces in 70 randomly displaced supercells, with Born charges found by perturbation theory with r²SCAN.", "The strongest bonds set the cubic forces' share, which says little of a loosely held atom.", "The carriers' medians are weighted by the heat that each mode carries, and that of the free path needn't be the product of the other two. These medians follow whichever modes still carry the heat, so more scattering can raise them.", "Branches are counted from the lowest at each wavevector.", "The phonons' mesh has 385 wavevectors, and a listed mode's share of the heat is that of all its equivalent wavevectors together. The modes nearest Γ also stand for the longer waves that the mesh misses, so their shares, and those of the lowest frequencies, depend on the mesh. The four-phonon rates are sampled at random, so the lifetime and share of a mode that is scattered mostly that way can be far off.", "Tunnelling between branches is in the conductivity, and is left out of the shares of the heat and of the medians.", "An element's sites are numbered in the order in which the structure lists them.", "Wavevectors q are in the reciprocal axes of the conventional cell.", "The remaining notes are on the crystal's structure and ground state.", "The gap in r²SCAN is typically 20 to 30% too narrow, by our tests."], "caution": "Some of these results are doubtful; see the notes after them.", "structure": {"cell": {"a": 4.69, "b": 8.106, "c": 12.205}, "sites": [["Sr", "4a", 0.1114, 0.0799, 0.1434], ["Ge", "4a", 0.2392, 0.3436, 0.5687], ["O", "4a", 0.022, 0.823, 0.0372], ["S", "4a", 0.0909, 0.4158, 0.0312], ["S", "4a", 0.1086, 0.2622, 0.7299]], "relaxed_in": "r²SCAN", "starting_structure": "a guess, made by putting other elements into another crystal's structure, and relaxing or resizing it with learned potentials"}, "values": {"conductivity_W_per_m_K": 0.83, "conductivity_by_axis_W_per_m_K": {"a": 1.1, "b": 0.72, "c": 0.66}, "isotopically_pure_conductivity_W_per_m_K": 0.84, "conductivity_in_100_nm_grains_W_per_m_K": 0.75, "conductivity_by_axis_within_one_100_nm_grain_W_per_m_K": {"a": 1.0, "b": 0.63, "c": 0.59}, "frequency_below_which_heat_is_carried_in_100_nm_grains_cm-1": {"50%": 47, "90%": 289}, "percent_of_heat_by_the_lowest_three_branches_in_100_nm_grains": 53, "lattice_thermal_diffusivity_mm2_per_s": 0.49, "isochoric_heat_capacity_MJ_per_m3_K": 1.7, "heat_carriers": {"median_free_path_nm": 6.4, "median_speed_km_per_s": 2.1, "median_lifetime_ps": 3.2, "percent_of_heat_capacity_that_carries_half_the_heat": 0.93}, "frequency_below_which_heat_is_carried_cm-1": {"50%": 38, "90%": 274}, "percent_of_heat_by_frequency_cm-1": {"0 to 50": 59, "50 to 100": 16, "100 to 150": 3, "150 to 200": 2, "200 to 250": 7, "250 to 300": 5, "300 to 350": 2, "350 to 400": 0, "400 to 450": 1, "450 to 500": 0, "over 500": 5}, "percent_of_heat_by_branch": {"1": 24, "2": 18, "3": 18, "4": 4, "5": 3, "6": 2, "7 to 60": 31}, "modes_that_carry_the_most_heat": [{"branch": 3, "at": "q = (1/11, 0, 0)", "equivalent_wavevectors": 2, "frequency_cm-1": 22, "speed_km_per_s": 3.4, "lifetime_ps": 16, "percent_of_heat": 3.0}, {"branch": 1, "at": "q = (1/11, 1/7, 1/5)", "equivalent_wavevectors": 8, "frequency_cm-1": 22, "speed_km_per_s": 2.1, "lifetime_ps": 14, "percent_of_heat": 2.8}, {"branch": 2, "at": "q = (0, 1/7, 0)", "equivalent_wavevectors": 2, "frequency_cm-1": 16, "speed_km_per_s": 2.5, "lifetime_ps": 29, "percent_of_heat": 2.7}, {"branch": 1, "at": "q = (1/11, 0, 1/5)", "equivalent_wavevectors": 4, "frequency_cm-1": 16, "speed_km_per_s": 1.9, "lifetime_ps": 28, "percent_of_heat": 2.6}, {"branch": 3, "at": "q = (0, 0, 1/5)", "equivalent_wavevectors": 2, "frequency_cm-1": 20, "speed_km_per_s": 3.5, "lifetime_ps": 15, "percent_of_heat": 2.4}, {"branch": 3, "at": "q = (0, 1/7, 0)", "equivalent_wavevectors": 2, "frequency_cm-1": 27, "speed_km_per_s": 4.4, "lifetime_ps": 7.9, "percent_of_heat": 2.2}, {"branch": 1, "at": "q = (0, 1/7, 0)", "equivalent_wavevectors": 2, "frequency_cm-1": 14, "speed_km_per_s": 2.4, "lifetime_ps": 23, "percent_of_heat": 1.9}, {"branch": 1, "at": "q = (1/11, 0, 0)", "equivalent_wavevectors": 2, "frequency_cm-1": 15, "speed_km_per_s": 2.6, "lifetime_ps": 17, "percent_of_heat": 1.8}], "heat_capacity_weighted_anharmonic_linewidth_percent_of_frequency": 6.3, "cubic_forces_at_classical_thermal_displacements_percent_of_harmonic": 24, "four_phonon_percent_of_heat_carrying_phonons_scattering": 16, "tunnelling_percent_of_conductivity": 30}, "ground_state": {"method": "r²SCAN", "program": "dft", "energy_above_hull_meV_per_atom": 0, "magnetic_order": "none"}, "notes_on_the_results": {"notes": ["The conductivity would be 19% higher without four-phonon scattering, and 1% lower in the relaxation-time approximation.", "Our own correction for the longest sound waves, which phono3py's mesh samples poorly, gives 10% of the conductivity.", "The grains' walls are taken to scatter every phonon. The conductivity in grains includes 0.25 W/(m K) of tunnelling, which was calculated again with the walls' scattering added to the modes' widths. The values by axis within one grain include tunnelling.", "Tunnelling isn't calculated again for the mean values without four-phonon scattering and with one isotope of each element, but is held at 0.25 W/(m K).", "By the fitted force constants, the lowest optical mode at Γ is 44 cm⁻¹, with 66% of its kinetic energy on Sr and 30% on S (17% on S1 and 13% on S2); and the lowest mode of the waves that double the cell, at q = (0, 0, 1/2), is 33 cm⁻¹, moving the atoms mostly along b, with 48% of its kinetic energy on Sr, 24% on Ge and 21% on S (14% on S1). Under 40 cm⁻¹ the fit can be off by tens of cm⁻¹, and can hide a weak instability. A mode can be low because its atoms are heavy, so these shares needn't show which atom is held most loosely.", "At 600 K its phonons are strongly damped. Heat then also shifts their frequencies, which is left out, and can change the value by a third or more.", "A separate calculation of its harmonic spectrum, by frozen waves, found no imaginary mode at its own wavevectors."]}, "run_times": {"this_property": ["Drawing of randomly displaced supercells: 1 s on 4 vCPUs (AMD EPYC).", "r²SCAN single point, 66 runs: from 7 s (60 atoms, 3 k-points) to 30 s (100 atoms, 6 k-points) on 16 vCPUs (AMD EPYC), summing to 14 min.", "r²SCAN single point, 8 runs (60 atoms, 2 k-points): 16 to 20 s each on 4 vCPUs (AMD EPYC), summing to 2.4 min.", "r²SCAN DFPT permittivity and Born charges with their ground state (20 atoms, 24 k-points, further k-points of its own for the field's response): 25 s on 16 vCPUs (AMD EPYC).", "phono3py and FourPhonon, phonon Boltzmann transport with three-phonon scattering and randomly sampled four-phonon processes, after a fit of force constants to given forces (20 atoms, 385 three-phonon q-points): 4.2 min on 16 vCPUs (Intel Xeon).", "Together these used 5.2 vCPU-hours."]}}